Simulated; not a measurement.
{"material": "amorphous Sb₃₃Te₄₂Se₂₅", "family": "infrared chalcogenide glasses", "design": {"base": "Te", "second": "Sb", "second_percent": 33, "third": "Se", "third_percent": 25, "fourth": null, "fourth_percent": 0}, "nominal_atomic_percent": {"Sb": 33.0, "Se": 25.0, "Te": 42.0}, "method": "One cell of this glass, which learned potentials quenched from the melt and DFT then relaxed. One cell's values scatter about the glass's. The melts were cooled under a load, which was chosen to bring six trial glasses near their measured densities. So fast a quench leaves more disorder than a real glass has, and the composition may really crystallise or unmix. The cells were relaxed in r²SCAN+rVV10 at one k-point, without spin, first by VASP and then more tightly by our DFT code, which moved this cell's atoms by up to 0.73 Å. The density, the neighbours, the spectrum and HSE06's levels are our DFT code's, of the cells as it left them. The moduli, the formation energy and any dielectric constant are VASP's, of the cells as VASP had left them. A cell counts as relaxed if no force is over 0.15 eV/Å. A learned potential proposes how the ions follow a strain or a field, and directions in which it slides are pinned. That can leave one cell's modulus a fifth too high. The moduli are Voigt's averages, an upper bound. Neighbours are counted within 0.4 Å of the sum of their covalent radii but not across four-membered rings, and their means are over the atoms. The mean bond length averages each kind of bond's median. The formation energy is from the elements' crystals and molecules, whose runs had their own cutoff and k-meshes, with no correction. The electrons' responses are plain r²SCAN's. The spectrum is our DFT code's, of independent electrons on a 2×2×2 mesh, with the empty bands raised by HSE06's shift. Tauc's line is fitted where α is 100,000 to 400,000 per cm. The index is at 1550 nm, from that spectrum alone. The index leaves out the defects' absorption, below the Tauc gap or under 0.25 eV in r²SCAN. From that cut up to the foot of the range of Tauc's fit, or to 0.2 eV above the cut if that is higher, ε₂ is capped by a curve of Tauc's form, (1 − cut/E)², which is scaled to meet the spectrum there, so that ε₂ falls to zero with no step. That shape is a choice. The cut, and the share of ε₂ that the cap keeps, are the whole glass's. A nearly gapless cell's index can be a fifth from the others'. In plain r²SCAN this cell's gap is 0.74 eV at Γ, but 0.46 eV on the spectrum's mesh, so a gap at Γ overstates its band gap.", "check_against_measurements": {"summary": "Against measurements on chalcogenide films and glasses, this method's mean error, and its root-mean-square error in a change, were: density 3% low and 4% (32 cases, and 1 with no value); Young's modulus 14% low and 20% (32 cases); index 7% high and 11% (18 cases); dielectric constant κ 4% high and 24% (8 cases, and 2 with no value); Tauc gap 22% low and 29% (27 cases). Over amorphous materials of all sorts, they were 1% high and 2% for 50 bond lengths, and 1% high and 13% for 53 coordination numbers. Between like materials the Tauc gap did no better than predicting no change. There were too few cases to judge dielectric constant κ. No formation energy or thermal conductivity was compared. The check didn't have the cap on the spectrum, or our DFT code's relaxation, spectra and levels, so the errors with those are untested.", "properties": {"density": {"bar": "met", "least_change_taken_as_resolved": "10%"}, "Young's modulus": {"bar": "missed, with an error in a change of 20%, against a bar of 13% and 44% for predicting no change", "least_change_taken_as_resolved": "22%"}, "refractive index": {"bar": "missed, with an error in a change of 11%, against a bar of 3.5% and 22% for predicting no change", "least_change_taken_as_resolved": "13%"}, "mean bond length": {"bar": "missed, with an error in a change of 2.7% among films, against a bar of 2% and 22% for predicting no change", "least_change_taken_as_resolved": "4%"}, "mean coordination number": {"bar": "missed, with an error in a change of 13% (15% among films), against a bar of 10% and 69% for predicting no change", "least_change_taken_as_resolved": "17%"}}, "failed": {"Tauc gap, between like materials": "an error in a change of 29%, against a bar of 9% and 24% for predicting no change"}}, "atoms_in_the_cell": {"Sb": 34, "Se": 26, "Te": 43}, "density_g_per_cm3": 5.626, "youngs_modulus_gpa": null, "mean_coordination": 2.563, "mean_bond_length_angstrom": 2.78, "formation_energy_ev_per_atom": -0.059, "refractive_index": 4.315, "tauc_gap_ev": 0.759, "bulk_modulus_gpa": null, "shear_modulus_gpa": null, "hse06_gap_between_levels_at_gamma_ev": 0.971, "failures": [], "structure_from_the_learned_potential": {"cubic_cell_side_angstrom": 14.963, "positions_angstrom": {"Sb": [[3.42, 8.483, 10.229], [8.012, 0.475, 10.85], [9.525, 11.801, 13.185], [6.089, 0.746, 3.171], [5.336, 7.017, 6.024], [8.089, 3.878, 0.906], [2.63, 11.759, 7.986], [2.75, 0.523, 6.738], [4.11, 0.053, 10.314], [10.632, 5.173, 9.838], [4.64, 4.139, 3.066], [14.236, 3.322, 10.706], [11.259, 6.182, 5.625], [6.776, 11.776, 1.456], [5.418, 11.72, 12.245], [12.14, 3.416, 14.155], [1.436, 8.678, 5.95], [11.252, 8.845, 2.542], [13.656, 12.108, 14.456], [3.83, 8.363, 2.709], [1.066, 2.085, 3.385], [7.442, 4.572, 13.122], [0.171, 9.306, 1.69], [0.343, 8.963, 12.515], [12.512, 11.49, 10.391], [7.247, 8.609, 14.103], [8.887, 9.339, 5.821], [12.06, 14.933, 11.939], [9.741, 13.979, 6.881], [6.33, 2.884, 7.363], [3.119, 3.719, 11.552], [12.216, 14.467, 3.807], [6.25, 11.952, 6.393], [0.843, 5.734, 2.687]], "Se": [[7.449, 9.961, 11.805], [9.466, 7.165, 3.852], [5.254, 0.485, 7.544], [1.789, 14.047, 8.836], [0.332, 4.037, 4.951], [2.86, 6.371, 4.426], [2.233, 7.357, 0.895], [12.511, 5.043, 11.908], [13.184, 11.213, 1.999], [2.682, 7.68, 12.567], [3.566, 2.07, 4.414], [7.75, 13.697, 5.182], [0.914, 5.064, 11.692], [5.905, 1.739, 11.569], [5.562, 2.442, 1.192], [2.163, 2.203, 9.764], [10.269, 12.884, 10.669], [1.992, 10.151, 3.625], [10.632, 0.931, 5.202], [3.948, 9.083, 6.854], [14.13, 13.128, 11.611], [8.925, 10.141, 0.55], [14.004, 1.665, 12.873], [0.413, 10.907, 6.973], [2.371, 3.91, 1.549], [5.855, 12.906, 9.956]], "Te": [[11.124, 3.912, 3.109], [1.287, 7.178, 8.768], [14.702, 0.018, 5.229], [12.938, 4.967, 8.158], [13.999, 8.08, 10.027], [7.048, 13.432, 13.841], [9.37, 6.667, 13.012], [2.054, 13.67, 2.635], [12.279, 0.716, 8.729], [13.297, 7.942, 4.342], [14.527, 4.889, 0.0], [11.209, 13.869, 14.561], [4.844, 10.108, 0.245], [9.94, 2.373, 11.824], [0.424, 14.923, 0.474], [8.507, 11.186, 8.025], [6.398, 6.576, 1.711], [12.939, 2.111, 2.033], [3.439, 13.153, 5.279], [2.055, 10.933, 10.757], [6.368, 10.085, 4.208], [10.386, 8.049, 9.846], [8.701, 5.319, 7.31], [2.803, 13.765, 12.638], [2.519, 1.158, 14.114], [3.795, 5.052, 7.448], [7.254, 3.134, 4.686], [8.636, 14.839, 2.152], [5.169, 5.963, 14.26], [1.409, 10.898, 14.67], [12.149, 10.052, 13.073], [11.934, 12.164, 5.779], [10.039, 11.1, 3.79], [10.602, 5.529, 0.784], [13.736, 2.369, 6.731], [9.128, 1.453, 14.838], [13.555, 7.444, 14.413], [4.479, 13.835, 1.308], [4.889, 5.399, 9.98], [8.732, 1.615, 8.265], [11.5, 8.583, 7.286], [13.473, 13.279, 8.064], [7.319, 7.59, 8.049]]}}, "structure_relaxed_by_dft": {"cubic_cell_side_angstrom": 15.107, "positions_angstrom": {"Sb": [[3.433, 8.623, 10.185], [7.963, 0.558, 10.981], [9.785, 11.621, 13.258], [6.319, 0.704, 3.412], [5.336, 7.389, 6.129], [8.466, 3.947, 1.224], [2.54, 12.065, 8.04], [2.628, 0.636, 6.335], [4.017, 0.089, 10.2], [10.461, 5.367, 10.492], [4.514, 3.907, 3.271], [14.304, 3.445, 10.429], [10.848, 6.369, 5.933], [7.131, 11.797, 1.305], [5.541, 11.521, 12.373], [12.495, 3.406, 14.226], [1.302, 8.894, 6.109], [11.909, 9.409, 2.545], [13.737, 12.372, 14.596], [3.852, 8.302, 2.845], [0.717, 1.985, 3.063], [7.54, 4.333, 13.59], [0.349, 9.435, 1.783], [0.548, 9.037, 12.675], [12.671, 11.758, 10.411], [7.234, 8.481, 14.351], [8.929, 9.708, 5.662], [12.069, 0.036, 12.074], [9.749, 14.373, 7.135], [6.161, 2.845, 7.394], [3.278, 3.866, 11.564], [12.151, 14.609, 4.008], [6.133, 12.249, 6.434], [0.866, 5.684, 2.701]], "Se": [[7.221, 9.567, 11.939], [9.261, 7.587, 4.218], [5.15, 0.469, 7.146], [1.679, 14.356, 8.786], [0.839, 3.846, 5.225], [2.702, 6.504, 4.484], [2.222, 7.457, 0.987], [12.756, 5.072, 11.859], [13.551, 11.47, 2.177], [2.801, 7.691, 12.531], [3.285, 1.391, 3.789], [7.927, 13.772, 5.286], [0.979, 5.057, 11.433], [5.799, 1.733, 11.698], [5.77, 2.442, 1.471], [2.497, 2.19, 9.791], [10.364, 12.9, 10.839], [2.006, 10.285, 3.687], [10.821, 1.096, 5.582], [3.867, 9.391, 6.957], [14.149, 13.401, 11.817], [9.042, 9.997, 0.519], [14.049, 1.622, 13.031], [0.312, 11.101, 7.139], [2.497, 3.979, 1.529], [6.14, 12.721, 9.993]], "Te": [[12.014, 4.303, 3.196], [1.234, 7.292, 8.811], [14.918, 14.769, 4.624], [13.337, 4.995, 8.083], [14.209, 8.253, 10.266], [7.355, 13.262, 13.83], [9.378, 6.427, 12.937], [2.346, 13.123, 2.125], [12.06, 0.802, 9.231], [13.385, 8.186, 4.608], [14.902, 4.81, 14.879], [11.062, 13.532, 14.885], [5.061, 10.085, 0.236], [9.902, 2.412, 11.957], [0.854, 0.162, 0.533], [7.947, 11.467, 8.602], [6.092, 6.33, 1.929], [12.708, 1.901, 1.939], [3.222, 13.192, 5.228], [2.07, 11.071, 10.812], [6.449, 10.278, 4.352], [10.347, 8.295, 9.978], [8.53, 5.511, 7.554], [2.819, 14.046, 12.558], [2.949, 1.152, 14.233], [3.784, 5.379, 7.504], [7.362, 3.064, 4.843], [8.727, 14.875, 2.202], [5.213, 5.791, 14.478], [1.535, 11.063, 14.893], [12.598, 10.134, 13.306], [11.903, 12.417, 6.022], [10.266, 11.396, 3.702], [10.905, 5.61, 0.999], [13.79, 2.928, 6.287], [9.17, 1.465, 0.017], [13.893, 7.408, 14.471], [4.768, 13.827, 1.167], [5.014, 5.567, 9.984], [8.589, 1.763, 8.433], [11.671, 8.577, 7.509], [13.462, 13.712, 8.259], [7.368, 7.964, 8.065]]}}, "structure_as_vasp_had_left_it": {"cubic_cell_side_angstrom": 15.066, "positions_angstrom": {"Sb": [[3.462, 8.576, 10.21], [7.923, 0.414, 10.92], [9.68, 11.609, 13.178], [6.319, 0.718, 3.4], [5.395, 7.317, 6.119], [8.285, 3.917, 1.084], [2.578, 12.01, 8.008], [2.611, 0.651, 6.375], [4.008, 0.033, 10.176], [10.458, 5.234, 10.392], [4.572, 4.007, 3.25], [14.37, 3.382, 10.552], [11.208, 6.348, 5.828], [7.052, 11.758, 1.276], [5.387, 11.751, 12.23], [12.319, 3.421, 14.182], [1.39, 8.807, 6.141], [11.596, 9.116, 2.588], [13.656, 12.296, 14.602], [3.873, 8.417, 2.788], [0.796, 2.096, 3.144], [7.363, 4.346, 13.378], [0.239, 9.407, 1.82], [0.528, 9.035, 12.672], [12.673, 11.713, 10.38], [7.145, 8.545, 14.11], [9.011, 9.523, 5.904], [12.02, 0.017, 12.022], [9.814, 14.215, 7.034], [6.205, 2.869, 7.456], [3.249, 3.815, 11.588], [12.113, 14.676, 3.855], [6.263, 12.154, 6.414], [0.937, 5.767, 2.729]], "Se": [[7.114, 9.73, 11.761], [9.492, 7.409, 4.146], [5.122, 0.487, 7.266], [1.674, 14.28, 8.794], [0.851, 3.916, 5.279], [2.826, 6.537, 4.467], [2.225, 7.488, 0.976], [12.708, 5.047, 11.879], [13.31, 11.285, 2.117], [2.807, 7.712, 12.575], [3.327, 1.466, 3.867], [7.919, 13.799, 5.21], [0.975, 5.063, 11.624], [5.781, 1.683, 11.575], [5.717, 2.448, 1.434], [2.427, 2.267, 9.745], [10.355, 12.869, 10.739], [1.954, 10.273, 3.721], [10.836, 1.107, 5.522], [3.913, 9.315, 6.983], [14.119, 13.364, 11.815], [8.982, 9.981, 0.433], [13.949, 1.607, 13.106], [0.345, 11.0, 7.171], [2.517, 4.026, 1.537], [5.94, 12.948, 9.938]], "Te": [[11.27, 4.13, 3.149], [1.286, 7.18, 8.85], [14.872, 14.785, 4.599], [13.361, 4.949, 8.191], [14.182, 8.196, 10.233], [7.287, 13.304, 13.823], [9.264, 6.407, 12.774], [2.272, 13.153, 2.209], [12.143, 0.834, 9.186], [13.401, 8.067, 4.519], [14.726, 4.818, 14.994], [10.991, 13.521, 14.793], [4.98, 10.087, 0.174], [9.847, 2.396, 11.86], [0.827, 0.202, 0.59], [8.329, 11.368, 8.213], [6.108, 6.394, 1.894], [12.711, 2.029, 1.994], [3.24, 13.176, 5.246], [2.055, 11.03, 10.805], [6.57, 10.103, 4.397], [10.375, 8.254, 9.937], [8.649, 5.408, 7.45], [2.751, 13.975, 12.556], [2.893, 1.168, 14.181], [3.829, 5.312, 7.536], [7.359, 3.072, 4.859], [8.72, 14.848, 2.16], [5.148, 5.855, 14.407], [1.466, 11.034, 14.891], [12.498, 10.115, 13.189], [11.999, 12.372, 5.91], [10.231, 11.251, 3.85], [10.706, 5.645, 0.857], [13.808, 2.896, 6.374], [9.194, 1.476, 15.022], [13.783, 7.419, 14.501], [4.703, 13.803, 1.197], [5.015, 5.562, 10.041], [8.593, 1.613, 8.394], [11.677, 8.676, 7.496], [13.511, 13.68, 8.228], [7.452, 7.807, 8.098]]}}, "notes_on_the_results": {"why_null": "Values of youngs_modulus_gpa, bulk_modulus_gpa and shear_modulus_gpa that aren't known to be sound are left out."}, "run_times": ["melt and quench on a learned NEP in LAMMPS, and an anneal on PET-MAD-S 1.6, 6 runs (97 to 103 atoms): 989 to 1,275 s each on 4 vCPUs (AMD EPYC).", "r²SCAN+rVV10 relaxation in our DFT code, 5 runs (97 to 103 atoms): 129 to 274 s each on 8 vCPUs (AMD EPYC).", "r²SCAN optical spectrum and HSE06 levels in our DFT code, 5 runs (97 to 103 atoms): 133 to 249 s each on 16 vCPUs (AMD EPYC, Intel Xeon)."]}